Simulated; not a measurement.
{"formula": "Gd5Sb3", "space_group": "P6_3/mcm", "property": "orbital make-up of the electronic states", "method": {"name": "r²SCAN+rVV10, with Löwdin's projections of the states", "program": "our DFT code", "known_error": "In our tests on 61 crystals, our DFT code and VASP agreed within 0.05 eV on a centre and 1 point on a share nine times in ten, but another choice of orbitals often changes a share by 10 to 60% of itself, and typically moves a centre by 0.1 eV, or by 0.3 for an early metal's d and 0.7 for a metal's p."}, "notes": ["Our DFT code projects the states on free atoms' orbitals, made orthogonal by Löwdin's method, and our own script averages over energy, so counts and shares are approximate.", "A shell's centre is the mean energy of the middle 80% of its filled states, over all its element's atoms, and its marks are the means around their 10% and 90% points. Its count includes its share of the bonds, so a formally empty shell has one too.", "r²SCAN puts Gd's filled 4f states about 3 eV too high, and its empty ones too low.", "Energies are from the Fermi level, and states are counted down to −12 eV, or −17 for Gd 5d, Sb 5s and Sb 5p. A shell may have gaps between its marks, so its centre is a mean and needn't be a level. Weight in a distant band can pull a mark far out, and the centre too.", "Densities of states are of both spins, and are converged to about 5%, except beside narrow peaks and in dips. Those at the Fermi level are averaged over about 0.1 eV, so beside a steep edge they take in its tail.", "The rest of the states lies in shells that aren't named, such as most elements' outer s, or in no orbital, as between the atoms. Most metals' empty p shells aren't projected on, so their neighbours' counts and shares take in part of that weight.", "The d shell of Gd is wide enough to take in part of the neighbours' states, so its weight in the filled states and at the Fermi level can be too high.", "These states are calculated without spin–orbit coupling, which would split Gd 4f and Sb 5p."], "caution": "The crystal's structure or ground state is in some doubt; see the notes after the results.", "values": {"filled_shells": {"Gd 5d": {"electrons_per_atom": 2.2, "centre_eV": -2.28, "lower_mark_eV": null, "upper_mark_eV": -0.5}, "Gd 4f": {"electrons_per_atom": 7.0, "centre_eV": -5.96, "lower_mark_eV": -6.1, "upper_mark_eV": -5.8}, "Sb 5s": {"electrons_per_atom": 1.5, "centre_eV": -10.0, "lower_mark_eV": -10.6, "upper_mark_eV": -8.6}, "Sb 5p": {"electrons_per_atom": 3.7, "centre_eV": -3.24, "lower_mark_eV": -4.6, "upper_mark_eV": -2.0}}, "states_at_the_fermi_level_per_eV_per_atom": 0.46, "mean_states_per_eV_per_atom_in_ranges_from_the_fermi_level": {"−1.5 to 0 eV": 0.46, "−0.3 to 0 eV": 0.35, "0 to 0.3 eV": 0.73, "0 to 1.5 eV": 3.26}, "shares_at_the_fermi_level_percent": {"Gd 5d": 84, "Sb 5p": 4, "Gd 4f": 3, "Sb 5s": 1, "the rest": 8}, "states_at_the_fermi_level_per_eV_per_atom_of_its_element": {"Gd 5d": 0.62, "Gd 4f": 0.023, "Sb 5s": 0.008, "Sb 5p": 0.053}}, "structure": {"cell": {"a": 9.074, "c": 6.347}, "sites": [["Gd", "4d", "1/3", "2/3", 0], ["Gd", "6g", 0.2513, 0, 0.25], ["Sb", "6g", 0.6132, 0, 0.25]], "relaxed_in": "r²SCAN+rVV10", "starting_structure": "a calculated one from the Open Quantum Materials Database"}, "ground_state": {"method": "r²SCAN+rVV10", "program": "our DFT code", "energy_above_hull_meV_per_atom": 4, "magnetic_order": "ferromagnetic"}, "notes_on_the_results": {"notes": ["Part of Gd 5d lies far down, among the s bands, which pull its lower mark down to −6.8 eV, so that isn't given as a value.", "Within 1.5 eV of the Fermi level the density of states, per eV and atom and averaged over about 0.1 eV, is highest (8.57) at +1.15 eV. Within 1.5 eV of the Fermi level it is lowest (0.29) at the lower end of that range.", "The remaining notes are on the crystal's structure and ground state.", "r²SCAN+rVV10 can choose the wrong magnetic order in a metal."]}, "run_times": {"this_property": ["Our DFT code, r²SCAN+rVV10 single point with density of states (16 atoms, 150 k-points, 891-point k-mesh for the density of states, spin-polarised): 2.4 min on 16 vCPUs (AMD EPYC)."]}}